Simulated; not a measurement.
{"material": "amorphous Be₀.₉Hf₀.₁O₁.₁ on Si", "family": "amorphous insulators on silicon, germanium and other cubic channels", "design": {"channel": "Si", "host": "Be", "guest": "Hf", "share": 0.1, "nitrogen": 0}, "what": "band alignment of amorphous Be₀.₉Hf₀.₁O₁.₁ and Si(001), as the mean of 10 stacks", "method": "A stack is periodic, with two abrupt interfaces on Si(001), and has no native oxide, interlayer, hydrogen or fixed charge. The insulator has just enough extra anions to take the electrons of the faces' cut bonds. The insulator was melted and quenched between the faces by the learned potential PET-MAD, with every mass set to 25 u, under restraints that keep the channel whole, its back bonds free of anions, the anions apart and the film unpolarised. Then r²SCAN relaxed it for up to about eight steps at one k-point, with the channel's inner planes held, and lined up the two sides by the potentials at their atoms. The insulator's edges are medians over 6 cells of the glass alone, which PET-MAD quenched and r²SCAN relaxed. They are from PBE0 with 1/ε∞ of exact exchange, in one snapshot of PET-MAD's zero-point and 300 K vibrations. The channel's edges are HSE06's at r²SCAN's lattice, with the valence edge raised as spin–orbit coupling raises r²SCAN's. The code is our DFT code, but for the channel's lattice and spin–orbit shift and the glass's ε∞, which are VASP's. The optical permittivity is from r²SCAN in VASP.", "check_against_measurements": {"summary": "This method failed its check, against internal photoemission from one group on 12 channels and photoemission from seven groups on silicon. Between channels, a change in the insulator's conduction edge over the channel's valence edge was 0.68 eV off (root mean square), where 0.5 was allowed and predicting no change gives 0.70. A change of insulator was 0.69 eV off for electrons, against 0.64, and 0.87 for holes, against 0.92. Without silica, both were about twice as far off as predicting no change. Against internal photoemission, the conduction edges of insulators other than silica lay 0.5 eV too low on silicon, on average, and 0.5 eV too high on germanium. Barriers for holes were 0.7 eV too high on average, and Al₂O₃'s and HfO₂'s on silicon 0.9 to 2.3 eV too high. Nine of the alloy channels weren't compared, SiGe among them. The channel's gap, which the barrier for electrons subtracts, is unchecked, as are the density, the permittivity and the bonds.", "properties": {}}, "caveats": ["The potential feels no long-range field, and it sets where the ions near the interface end up, and so the interface's dipole. Melting eight pairs again in r²SCAN moved their mean barriers by up to 0.7 eV, and the standard errors leave that out.", "A stack has a gap if r²SCAN gives it over 0.3 eV at its one k-point. The others are averaged in, and the mean is unsound if they are the majority.", "By our own rule, a cell is partly crystallised if its cations' strongest Bragg peak is over half a perfect crystal's. Glassy ones have 0.15 to 0.4 of it, and some lie between.", "The hybrid's gaps of these glasses can miss those of real films by about 2 eV either way. Silica's is 9.9 eV against a measured 8.9 (Afanas'ev and Stesmans, 2000)."], "percent_of_stacks_with_a_gap": 80.0, "channel_gap_ev": 1.117, "values": {"electron_barrier_ev": 2.727, "hole_barrier_ev": 3.819, "insulator_gap_ev": 7.663, "density_g_cm3": 3.712, "optical_permittivity": 2.912}, "standard_errors_of_sampling": {"electron_barrier_ev": 0.152, "hole_barrier_ev": 0.139, "insulator_gap_ev": 0.09, "density_g_cm3": 0.013, "optical_permittivity": 0.01}, "standard_deviation_between_stacks_ev": 0.415, "with_the_glass_edges_from": {"r2scan": {"electron_barrier_ev": 2.046, "hole_barrier_ev": 2.156}, "hse06": {"electron_barrier_ev": 2.38, "hole_barrier_ev": 2.992}, "dielectric_dependent_pbe0_at_rest": {"electron_barrier_ev": 2.85, "hole_barrier_ev": 4.028}}, "partly_crystallised_but_counted_with_the_rest": {"stacks": "0 of 10", "cells_of_the_glass": "0 of 6"}, "definitions": "The barrier for holes is the channel's valence edge less the insulator's, and that for electrons is the insulator's conduction edge less the channel's. By our own rule, the glass's valence edge passes over one filled level for every 20 anions, which in oxides usually puts it 0.2 to 0.7 eV under the highest, and with nitrogen can put it further. Its conduction edge passes over up to as many empty levels that are spread over fewer than ten atoms.", "run_times": ["r²SCAN and HSE06 on the channel's crystal in our DFT code (8 atoms): 26 s on 16 vCPUs (Intel Xeon).", "melt, quench and vibrations of the glass with PET-MAD, 6 runs (141 atoms): 4,063 to 6,472 s each on 4 vCPUs (AMD EPYC).", "r²SCAN relaxation of the glass in our DFT code, 6 runs (141 atoms): 141 to 442 s each on 16 vCPUs (AMD EPYC, Intel Xeon).", "levels of the glass in our DFT code, once with HSE06 and twice with dielectric-dependent PBE0, 6 runs (141 atoms): 190 to 374 s each on 16 vCPUs (AMD EPYC).", "melt and quench of the insulator on the channel with PET-MAD, 10 runs (259 atoms): 1,436 to 1,662 s each on 16 vCPUs (AMD EPYC).", "r²SCAN relaxation of the stack in our DFT code, 10 runs (259 atoms): 116 to 471 s each on 16 vCPUs (AMD EPYC, Intel Xeon)."]}